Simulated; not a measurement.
{"formula": "Sc8CS3", "space_group": "R-3m", "property": "Bader charges", "method": {"name": "r²SCAN, with Bader's analysis of the density", "program": "our DFT code", "known_error": "In our tests on over 100 crystals, our DFT code's and VASP's mean charges of an element differed by 0.01 e in the median, and by about 0.3 e at most, in perchlorates, where our DFT code's match a calculation with all the electrons."}, "notes": ["Sites are numbered by element in the order of the structure's list, and are given only where an element's atoms differ by 0.05 e or more.", "A Bader charge is not an oxidation state: in a salt it's usually smaller, and in an alloy it also counts how the atoms share the space.", "Our own script averages the atoms' charges, and gives any maximum of the density on a bond between two like atoms of a non-metal or metalloid to those atoms.", "Electrons between the atoms, as in an electride, count as an atom's unless the density has a maximum there."], "structure": {"cell": {"a": 7.068, "c": 16.648}, "sites": [["Sc", "6c", 0, 0, 0.2466], ["Sc", "18h", 0.1494, 0.8506, 0.0826], ["C", "3a", 0, 0, 0], ["S", "9e", 0.5, 0, 0]], "relaxed_in": "r²SCAN", "starting_structure": "a calculated one from the Alexandria database"}, "values": {"mean_charges_e": {"Sc": 1.13, "C": -3.56, "S": -1.83}, "charges_of_unlike_sites_e": {"Sc1": 0.98, "Sc2": 1.18}, "mean_basin_volumes_Å3": {"Sc": 16.7, "C": 29.7, "S": 25.7}}, "ground_state": {"method": "r²SCAN", "program": "our DFT code", "energy_above_hull_meV_per_atom": 49, "magnetic_order": "none"}, "run_times": {"this_property": ["Our DFT code, r²SCAN single point with Bader charges (12 atoms, 7×7×7 k-mesh): 1.8 min on 4 vCPUs (AMD EPYC)."]}}